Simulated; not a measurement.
{"formula": "Dy2Co(SO4)2(TeO3)2", "space_group": "P-1", "property": "magnetic ordering temperature, exchange couplings and magnons", "method": {"name": "r²SCAN+U (U = 2.3 eV on Co) fit to collinear orders' energies, with a classical Monte Carlo", "program": "Our DFT code and UppASD 6.0.2", "known_error": "On oxides and fluorides with a U it was mostly too low, and came within a quarter of the measured ordering temperature for 7 of 9 in our first test but only 1 of 11 in a second, where it gave 0.1 to 2 times the measured one, and it was far too high for a ferromagnetic iodide."}, "notes": ["These values belong to the calculated collinear order, which may well not be the real one, and another order would have others.", "The couplings are from the energies of collinear orders, with the relaxed crystal held. 14 runs were made, in cells of up to 42 atoms. The k-meshes have 18 to 27 points.", "The model leaves out anisotropy, which can hold a collinear order against a small gain.", "The Curie–Weiss temperature is much rougher than an ordering temperature, and can have the wrong sign where couplings compete.", "A coupling's neighbours are the number of such pairs that an atom of its first site has, on average.", "With the same couplings, quantum spins S would have mean-field and Curie–Weiss temperatures (S + 1)/S times as large as these classical ones.", "With a U the couplings and magnons may still be too strong. Classical spins order too low, which can hide that in the temperature.", "The values leave out spin–orbit coupling.", "The remaining notes are on the crystal's structure and ground state.", "Dy is calculated as trivalent, with its 4f electrons held in the core, so their moment and levels are left out. Its PAW file is pslibrary's, regenerated with an added f projector that was set by agreement with VASP.", "VASP's runs for spin–orbit coupling didn't start from the ground state's filling of the orbitals, and with a U they may have ended in others.", "In our tests on oxides, the gap in r²SCAN with a U missed measured ones by 0.5 eV on average, and was about as often too wide as too narrow.", "The ground state's values with spin–orbit coupling are our DFT code's without it, plus the changes that VASP finds in r²SCAN+U, since our DFT code can't add it with our PAW files that hold 4f electrons in the core.", "r²SCAN+U can choose the wrong magnetic order, or give one to a crystal that really has none."], "caution": "Some of these results are doubtful; see the notes after them.", "structure": {"cell": {"a": 5.258, "b": 7.797, "c": 8.08, "alpha": 64.59, "beta": 72.83, "gamma": 85.89}, "sites": [["Dy", "2i", 0.0795, 0.2512, 0.5183], ["Co", "1a", 0, 0, 0], ["Te", "2i", 0.4845, 0.7262, 0.1619], ["S", "2i", 0.2338, 0.7546, 0.7485], ["O", "2i", 0.0941, 0.5936, 0.7549], ["O", "2i", 0.1305, 0.7746, 0.929], ["O", "2i", 0.1787, 0.9251, 0.5858], ["O", "2i", 0.2494, 0.5603, 0.3967], ["O", "2i", 0.2521, 0.9221, 0.1699], ["O", "2i", 0.2759, 0.1945, 0.7484], ["O", "2i", 0.4777, 0.2703, 0.2874]], "relaxed_in": "r²SCAN+U (U = 2.3 eV on Co)", "starting_structure": "a calculated one from the Materials Project"}, "values": {"curie_temperature_without_4f_moments_K": null, "mean_field_temperature_without_4f_moments_K": null, "curie_weiss_temperature_without_4f_moments_K": -2.1, "model_keeps_the_order": false, "magnon_bandwidth_meV": null, "mean_spins_with_what_they_induce_μB": {"Co": 3.0}, "chief_couplings": [{"pair": "Co–Co", "distance_Å": 5.26, "neighbours": 2, "J_meV": -0.27}, {"pair": "Co–Co", "distance_Å": 7.8, "neighbours": 2, "J_meV": 0.0}, {"pair": "Co–Co", "distance_Å": 8.08, "neighbours": 2, "J_meV": 0.0}, {"pair": "Co–Co", "distance_Å": 8.24, "neighbours": 2, "J_meV": 0.0}, {"pair": "Co–Co", "distance_Å": 8.49, "neighbours": 2, "J_meV": 0.0}, {"pair": "Co–Co", "distance_Å": 8.97, "neighbours": 2, "J_meV": 0.0}, {"pair": "Co–Co", "distance_Å": 9.09, "neighbours": 2, "J_meV": 0.0}]}, "ground_state": {"method": "r²SCAN+U", "program": "our DFT code", "energy_above_hull_meV_per_atom": 0, "magnetic_order_without_4f_moments": "ferromagnetic", "kind_of_order_is_decided_in_this_method": false}, "notes_on_the_results": {"notes": ["They are fitted to E = −Σ J e·e over pairs of unit vectors, so a positive J favours parallel spins. There are 7 couplings, out to 9.1 Å, which take in those of longer bonds. They have as many terms as there are energies, so nothing tests the fit. The 4f spins of Dy are left out, since those electrons are held in the core. So these results are for the other spins alone. In the real crystal the 4f spins couple to those, which can change the order, its temperature and its magnons, most where the other spins' own couplings are weak. One of the orders lies 0.54 meV per spin below the calculated order.", "All of one atom's couplings add up to: Co −0.54 meV.", "Cooled in UppASD, the model ends in another collinear order, 0.54 meV per spin below this order. In that state the Co–Co pairs at 5.26 Å that are parallel in this order have a mean cosine of −1.00, and the Co–Co pairs at 8.08 Å that are parallel in this order have a mean cosine of −1.00.", "In a classical Monte Carlo (UppASD) the cooled state orders at 0.18 K, against 2.1 K in mean field. Since that state isn't the collinear order that was calculated, neither of its temperatures is given as a value. Its couplings of over a twentieth of the strongest join the spins only into chains. The Monte Carlo's figure then rests on what little holds the order together, and on the shape of the sample that was simulated, so it isn't given as a value. Whether and where the real crystal orders would also depend on quantum fluctuations and on the anisotropy, which is left out.", "The remaining notes are on the crystal's structure and ground state.", "The magnetic order is undecided, since the lowest states are too close to rank with confidence."]}, "run_times": {"this_property": ["Our DFT code, r²SCAN+U single point, 14 runs (42 atoms, spin-polarised): from 13 s (18 k-points) to 38 s (3×3×3 k-mesh) on 16 vCPUs (AMD EPYC), summing to 5.5 min.", "UppASD, classical Heisenberg Monte Carlo temperature scan with the model's ground state (1 spin and 7 couplings per cell, supercells of some thousands of spins): 24 s on 16 vCPUs (AMD EPYC).", "Together these used 95 vCPU-minutes."]}}